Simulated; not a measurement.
{"formula": "C12H14Cl4N4O2Pt", "space_group": "P-1", "property": "refractive index and optical absorption", "method": {"name": "r²SCAN+rVV10 by independent particles, moved to HSE06's gap, without excitons, local fields, phonons or spin–orbit coupling", "program": "dft", "known_error": "In our tests on three crystals of molecules or rare-gas atoms the refractive index was 6 to 9% too high, partly because their relaxed cells are denser than the measured ones."}, "notes": ["If p, d or f levels of Pt form a band edge, spin–orbit coupling mixes them, which can brighten a weak or forbidden transition, though not one that parity forbids, and can shrink the spread between polarisations.", "If this gap lies between the filled and the empty d levels of Pt, excitations within that shell can absorb light far below it.", "The onsets rest on HSE06's gap, which is too narrow in such crystals, and leave out excitons, which lower a real edge and so take back much of that error, or reverse it. In our two tests, that gap lay 0.3 and 0.4 eV above the measured edge of absorption.", "Coordinates of k are in the reciprocal axes of the conventional cell.", "The remaining notes are on the crystal's structure and ground state.", "With spin–orbit coupling a gap in r²SCAN+rVV10 is usually too narrow, so it needn't be nearer the real one than the gap without."], "caution": "Some of these results are doubtful; see the notes after them.", "values": {"refractive_index_at_long_wavelengths": 1.87, "electronic_permittivity": 3.51, "refractive_index_at_589_nm": 1.96, "refractive_index_at_589_nm_by_polarisation": {"at 29° from b": 1.73, "at 27° from a": 2.01, "at 14° from c": 2.11}, "birefringence_at_long_wavelengths": 0.34, "birefringence_at_589_nm": 0.382, "abbe_number": 9.3, "onset_of_direct_absorption_at_1_per_μm_eV": 2.82, "onset_above_band_gap_eV": 0.08, "onset_of_direct_absorption_at_10_per_μm_eV": 3.0, "direct_absorption_at_589_nm_per_μm": 0, "efficiency_of_an_ideal_solar_cell_0.5_μm_thick_by_direct_absorption_percent": 5.7}, "structure": {"cell": {"a": 6.832, "b": 7.326, "c": 8.307, "alpha": 89.14, "beta": 73.75, "gamma": 88.23}, "sites": [["Pt", "1a", 0, 0, 0], ["C", "2i", 0.0107, 0.3226, 0.6556], ["C", "2i", 0.0946, 0.7671, 0.4403], ["C", "2i", 0.0876, 0.6388, 0.1775], ["C", "2i", 0.2277, 0.3804, 0.5914], ["C", "2i", 0.2934, 0.8143, 0.3665], ["C", "2i", 0.2875, 0.6876, 0.1096], ["O", "2i", 0.3031, 0.4667, 0.6853], ["N", "2i", 0.3301, 0.3366, 0.4345], ["N", "2i", 0.3833, 0.7724, 0.2056], ["H", "2i", 0.0297, 0.8003, 0.5716], ["H", "2i", 0.0063, 0.5708, 0.1029], ["H", "2i", 0.2675, 0.2678, 0.3574], ["H", "2i", 0.3855, 0.884, 0.4316], ["H", "2i", 0.3722, 0.6645, 0.9802], ["H", "2i", 0.4726, 0.3879, 0.3865], ["H", "2i", 0.4694, 0.1874, 0.8473], ["Cl", "2i", 0.2033, 0.1886, 0.1016], ["Cl", "2i", 0.2687, 0.9517, 0.7622]], "relaxed_in": "r²SCAN+rVV10", "starting_structure": "a measured one from the Crystallography Open Database"}, "ground_state": {"method": "r²SCAN+rVV10", "program": "dft", "energy_above_hull_meV_per_atom": 199, "magnetic_order": "none"}, "notes_on_the_results": {"notes": ["Every transition is moved up by 1.01 eV, which makes the least direct gap 2.79 eV, as in HSE06. The band gap in HSE06 is 2.74 eV, and without phonons nothing is absorbed between the two.", "The transition across r²SCAN+rVV10's least direct gap, at the zone-boundary point k = (0.5, 0, 0.5), is forbidden or nearly so: its Kane energy 2|p|²/m is under 0.01 eV. The first transition at that point whose mean Kane energy is 1 eV or more lies 2.43 eV higher.", "Some polarisation reaches 1 per μm at 2.80 eV, and at 2.89 eV all of them do, a spread of 0.08 eV. The first polarisation lies at 35° from b and the last at 42° from a, 74° apart.", "Up to 10 eV, the mean ε₂, smoothed by 0.1 eV, has 6 peaks, of which the lowest in energy and the most prominent are 2.2 at 3.1 eV, 3.4 at 5.5 eV, 4.7 at 6.9 eV and 2.6 at 7.6 eV.", "Sunlight (AM1.5G) offers 3.6 mA/cm² above the band gap of 2.74 eV, of which a film 500 nm thick on a mirror, with no reflection at its front, absorbs 2.5 by direct transitions. With only the radiative loss of a perfect absorber with that gap, a film's efficiency would be 5.7%.", "Spin–orbit coupling, which is left out, narrows the least direct gap by 0.31 eV, and may move the onsets by as much. The Abbe number would be lower, with the edge so near to blue light. A solar cell's efficiency could be far from this one.", "The remaining notes are on the crystal's structure and ground state.", "In our tests on crystals of molecules, so narrow a gap in r²SCAN+rVV10 was typically 25 to 40% narrower than HSE06's."]}, "run_times": {"this_property": ["HSE06 single point with band energies (37 atoms, 24 k-points, bands at 4 k-points): 35 s on 16 vCPUs (Intel Xeon).", "r²SCAN+rVV10 single point with independent-particle optics (37 atoms, 48 k-points, 169 bands, k·p interpolation between the k-points): 19 s on 16 vCPUs (AMD EPYC).", "r²SCAN+rVV10 single point with independent-particle optics (37 atoms, 48 k-points, 1 k-point for the optics, 54 empty bands): 45 s on 16 vCPUs (Intel Xeon).", "Together these used 26 vCPU-minutes."]}}